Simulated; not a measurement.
{"formula": "SrMgSn2", "space_group": "Pnma", "property": "relaxed structure and formation energy", "method": {"name": "r²SCAN", "program": "dft", "known_error": "On alloys and other crystals with few anions or none in our tests, it missed measured formation enthalpies by 0.05 eV per atom and volumes by 1.5% on average. Its competing phases and elements may have used any of our builds. Put on one zero, their energies agreed within 0.13 meV per atom in nine of ten, but about one magnetic run in fifty ended in another state."}, "notes": ["A learned potential took the relaxation's first steps, and DFT finished it. No distortion of lower symmetry was looked for, except any that an order of spins or orbitals brings, so the crystal may be unstable against one.", "The values with spin–orbit coupling rest on a further run, with no atom moved. All the others leave it out.", "The hull is built from a list of measured and predicted phases of these elements, in the same method. Most of those were relaxed by a learned potential and then loosely by DFT, which in a few left the potential's cell as it was.", "The states at the Fermi level are averaged over about 0.1 eV.", "A label such as Sn1 counts that element's sites, in the structure's order.", "The formation energy is relative to fcc Sr (ferromagnetic in r²SCAN, unlike the real metal; the moments lower that metal by about 8 meV per Sr atom), hcp Mg and grey Sn.", "Our list of phases has no other structure of this formula, so none was compared.", "r²SCAN puts grey tin, the reference for Sn, about 0.1 eV per atom too far below white tin, the metal (against the real difference in Mehl et al., arXiv:2010.07168). So a metal's formation energy can be about 0.1 eV too high for each Sn atom, as our fit to measured intermetallics also finds, with a wide scatter. That changes its energy above the hull only where elemental Sn is a competing phase."], "values": {"formation_energy_eV_per_atom": -0.474, "energy_above_hull_meV_per_atom": 69, "cohesive_energy_eV_per_atom": 2.98, "band_gap_eV": 0.0, "states_at_fermi_level_per_eV_per_atom": 0.19, "unenhanced_sommerfeld_coefficient_mJ_per_K2_per_mol_of_atoms": 0.46, "density_g_per_cm3": 4.85, "volume_Å3_per_atom": 29.9, "magnetic_order": "none", "formation_energy_with_spin_orbit_eV_per_atom": -0.475, "band_gap_with_spin_orbit_eV": 0.0, "states_at_fermi_level_with_spin_orbit_per_eV_per_atom": 0.19, "dimensions_of_bonding": 3, "is_polar": false, "nearest_neighbours_Å": {"Mg–Sn": 2.8, "Sr–Sn": 3.46}, "neighbours": {"Sr": "9 Sn at 3.46 to 4.08 Å and 4 Mg (2 at 3.66 and 2 at 3.85 Å) [1 more Sn at 4.43 Å]", "Mg": "5 Sn at 2.80 to 2.98 Å and 4 Sr (2 at 3.66 and 2 at 3.85 Å)", "Sn1": "2 Mg at 2.80 and 2.98 Å, 2 Sn at 2.94 Å and 5 Sr (2 at 3.46, 1 at 3.48 and 2 at 3.89 Å)", "Sn2": "3 Mg (1 at 2.88 and 2 at 2.95 Å), 2 Sn at 2.94 Å and 4 Sr (1 at 3.69, 2 at 3.70 and 1 at 4.08 Å) [2 more Sn at 4.02 Å]"}, "lowest_mixture_of_other_formulas": [{"formula": "SrMg2Sn2", "space_group": "I4/mmm", "share_of_atoms": 0.625, "formation_energy_eV_per_atom": -0.506, "structure_is_from": "OQMD"}, {"formula": "SrSn2", "space_group": "P6_3mc", "share_of_atoms": 0.375, "formation_energy_eV_per_atom": -0.604, "structure_is_by_analogy": true}], "energy_above_that_mixture_meV_per_atom": 69}, "structure": {"cell": {"a": 8.343, "b": 4.679, "c": 12.256}, "sites": [["Sr", "4c", 0.1491, 0.25, 0.1331], ["Mg", "4c", 0.0133, 0.25, 0.6431], ["Sn", "4c", 0.156, 0.25, 0.8495], ["Sn", "4c", 0.1704, 0.25, 0.4339]], "relaxed_in": "r²SCAN", "before_relaxation": {"source": "a calculated one from the Alexandria database", "space_group": "Pnma", "cell": {"a": 8.224, "b": 4.763, "c": 12.347}, "sites": [["Sr", "4c", 0.1549, 0.25, 0.1369], ["Mg", "4c", 0.013, 0.25, 0.6488], ["Sn", "4c", 0.1512, 0.25, 0.8571], ["Sn", "4c", 0.1645, 0.25, 0.4356]]}}, "notes_on_the_results": {"notes": ["No moments survive from a start with parallel spins.", "It has no gap, as the valence and conduction bands overlap, by at least 0.41 eV.", "With spin–orbit coupling it has no gap, as the valence and conduction bands overlap by at least 0.39 eV. Without it there is none, as they overlap by at least 0.41 eV. The two overlaps come from different k-points, so a change in them needn't all be the coupling's."]}, "run_times": {"relaxation_and_ground_state": ["The learned potential PET-MAD, first guess at the structure, which DFT may not use (16 atoms): 10 s on 4 vCPUs (AMD EPYC).", "r²SCAN single point, 2 runs (16 atoms): 32 s (72 k-points, light settings) and 40 s (24 k-points, spin-polarised) on 4 vCPUs (Intel Xeon).", "r²SCAN single point, 2 runs (16 atoms): 6 s (72 k-points, spin-polarised, light settings) and 9 s (180 k-points) on 16 vCPUs (AMD EPYC).", "r²SCAN relaxation (16 atoms, 96 k-points, 8 steps): 37 s on 16 vCPUs (Intel Xeon).", "r²SCAN single point with band energies, 3 runs (16 atoms, 120 k-points): from 10 s (bands at 17 k-points) to 51 s (bands at 108 k-points) on 16 vCPUs, summing to 87 s.", "r²SCAN single point with density of states (16 atoms, 54 k-points, 432-point k-mesh for the density of states): 14 s on 16 vCPUs (AMD EPYC).", "r²SCAN+SOC single point with density of states (16 atoms, 54 k-points, 432-point k-mesh for the density of states): 45 s on 16 vCPUs (AMD EPYC).", "r²SCAN+SOC single point with band energies (16 atoms, 54 k-points, bands at 15 k-points): 38 s on 16 vCPUs (Intel Xeon).", "Together these used 68 vCPU-minutes."]}}